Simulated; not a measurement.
{"step": "Mo((CH3)3CN)2(N(CH3)2)2* → Mo((CH3)3CN)2(CH3NCH2)(N(CH3)2)* + H*", "covered_by": "B*, 42 in the cell, or 24.0 a nm²", "face": "Mo(110)", "about": "Part of a network of reactions for the thermal atomic layer deposition of Mo on itself. The slab was cut from the crystal at rev-vdW-DF2's lattice (a = 3.149 Å), and is 6.7 Å thick, with its lowest 50% of atoms held. In rev-vdW-DF2's tests of this slab with Cl, CO and an adatom, a finer k-mesh than the energies' moved an energy of adsorption by up to 0.03 eV (1.5%), a wider cell (where the site was the same) by 0.02 eV (0.8%), and more held layers by 0.02 eV (0.9%), where the percentages are of those energies' mean size. ", "method": "Plane-wave PAW DFT in our DFT code. rev-vdW-DF2 made the structures and vibrations, from starts that learned potentials proposed, and r²SCAN+rVV10, optB88-vdW and RPBE are single points on those structures. optB88-vdW is close kin to rev-vdW-DF2, so their agreement shows little. RPBE has no dispersion, so it binds large fragments too weakly, to the slab and to each other. A star marks what is adsorbed. Energies are electronic, with no zero-point energy unless they say so. PET-MAD ran with D3 dispersion. The slab is Mo100, with its lowest 50 atoms held, in a cell of 1.75 nm² by 30 Å, with a dipole correction. Its k-mesh is 2×2 shifted for structures and 3×3 for energies, which are extrapolated from a Gaussian smearing of 0.2 eV. Each energy had a search for lower electronic states. rev-vdW-DF2's also tested for a magnet, and the other methods have spin only where it found one. In a bond or a structure the slab's atoms are marked (s) and the layer's (l), and z is from the slab's highest atom under the layer alone. Atoms count as bonded within 1.22 times the sum of their covalent radii plus 0.1 Å, and hollows of different stacking aren't told apart. Wavenumbers are with the slab held still, so by the reduced mass the stretch of a bond to one of its atoms is too low, by up to about half where that atom is much the lighter. The layer is held still too, so the stretch of a heavy atom's bond to one of its light atoms can be several times too low. The layer serves as the surface. Its atoms stay near their places in the lowest arrangement found in which all touch the slab, and none of the slab's moves by over about 1.8 Å. Each energy is taken against that layer alone. Whatever the equation names is added to the whole layer. Whether such a layer would form, or last at a process's temperature, isn't tested here. Each reactant and product is at its lowest found, in a cell of its own with the whole layer. But Mo((CH3)3CN)2(N(CH3)2)2* was sought by landing the free molecule, so a lower form may lie behind a barrier. A path may pass through such a form, and the values still count from the given one.", "the_layer_alone_in_rev-vdW-DF2": {"copies_by_their_bonds": {"B to 3 Mo": 34, "B to 4 Mo": 5, "B to 1 Mo": 3}, "contacts_of_bonding_length_between_copies": {"B–B": 69}}, "search": "The learned potential PET-MAD began 18 scans and 40 guesses with the bonds half made, and refined the lowest. Another search began from a low pose of Mo((CH3)3CN)2(N(CH3)2)2* that DFT had relaxed. DFT tried only the lowest few paths, and a lower one may exist. Moves between sites are taken to be faster than the step.", "known_errors": ["Against 15 barriers of small molecules on Ru, Rh, Ir and NiAl, derived from measurements (three are those of functionals that match molecular beams, one of them RPBE), the mean absolute error was 0.41 eV (46% of the mean size) in rev-vdW-DF2, 0.50 (55%) in r²SCAN+rVV10, 0.35 (39%) in optB88-vdW and 0.16 (18%) in RPBE. On average rev-vdW-DF2 put the 7 from the gas 0.56 eV (77%) too low, the 5 splittings on the surface 0.29 eV (31%) too low and the 3 recombinations 0.28 eV (22%) too high. In rev-vdW-DF2, 29 differences between them of over 0.2 eV (0.87 on average) were 58% off, and 86% had the right sign. So rev-vdW-DF2 missed our pass mark (0.2 eV and 25%, with differences under 50% off and 85% right in sign). RPBE met it. Trends between faces are barely tested. No measured case had a halogen, a precursor or a large ligand, or was on Mo or a silicide.", "In all 26 whole reactions that were checked against tabulated enthalpies (of metal halides, carbonyls and RuO₄), all four methods put the way from the gaseous precursor to the film too far uphill, by a mean 1.6 to 1.9 eV a molecule (47% to 57% of the mean size). Their spread doesn't show this error, and how it's shared among the steps is unknown.", "That check is of clean faces. Among spectators only two values were checked, water's binding among O on Ru and CO's barrier to burning among O on Rh (with 0.44 of a layer, against the measured 0.5), and the mean absolute error was 0.18 eV (20% of the mean size) in rev-vdW-DF2, 0.33 (37%) in r²SCAN+rVV10, 0.18 (21%) in optB88-vdW and 0.27 (30%) in RPBE. These are too few for a pass.", "A lower arrangement may exist. A fragment that is no step's reactant has seldom had such a start.", "Of 161 random states and tops on covered faces, a search twice as long from another seed found one lower by over 0.1 eV for 29 (18%), by 1.12 eV at most, and only a higher one for 25. It found one for 1 of the 2 that had none.", "In 14 random cases with no spin in the narrower cells, VASP's r²SCAN+rVV10 gave the saddles' heights over their two ends within 0.008 eV of this program's on average (1.0% of their mean size), and 0.04 eV at worst."], "outcome": "The top is a saddle that was converged on DFT's forces, with a negative curvature along its mode. DFT relaxations from its two sides gave the structures before and after it. Those could stop at 0.05 eV/Å, so either may be a shelf and no true minimum.", "top_above_the_reactants_eV": {"covered": {"rev-vdW-DF2": 0.84, "r²SCAN+rVV10": 0.89, "optB88-vdW": 0.91, "RPBE": 0.82, "range": "0.09 eV, 10% of their mean size (0.07 eV without RPBE)"}, "clean": {"rev-vdW-DF2": 0.42, "r²SCAN+rVV10": 0.45, "optB88-vdW": 0.49, "RPBE": 0.48}}, "top_above_the_free_molecule_eV": {"covered": {"rev-vdW-DF2": -3.44, "r²SCAN+rVV10": -3.49, "optB88-vdW": -3.4, "RPBE": 0.21, "range": "3.70 eV, 140% of their mean size (0.09 eV without RPBE)", "signs": "differ, but only by RPBE's"}, "clean": {"rev-vdW-DF2": -4.26, "r²SCAN+rVV10": -4.83, "optB88-vdW": -4.19, "RPBE": 0.05}}, "top_above_the_products_eV": {"covered": {"rev-vdW-DF2": 1.97, "r²SCAN+rVV10": 1.94, "optB88-vdW": 2.05, "RPBE": 2.03, "range": "0.11 eV, 6% of their mean size (0.11 eV without RPBE)"}, "clean": {"rev-vdW-DF2": 1.32, "r²SCAN+rVV10": 1.41, "optB88-vdW": 1.35, "RPBE": 1.6}}, "reaction_energy_eV": {"covered": {"rev-vdW-DF2": -1.13, "r²SCAN+rVV10": -1.05, "optB88-vdW": -1.14, "RPBE": -1.21, "range": "0.16 eV, 14% of their mean size (0.09 eV without RPBE)", "signs": "agree"}, "clean": {"rev-vdW-DF2": -0.9, "r²SCAN+rVV10": -0.96, "optB88-vdW": -0.86, "RPBE": -1.12}}, "rise_of_the_top_from_the_clean_face_eV": {"rev-vdW-DF2": 0.83, "r²SCAN+rVV10": 1.34, "optB88-vdW": 0.79, "RPBE": 0.16, "range": "1.18 eV, 151% of their mean size (0.55 eV without RPBE)", "signs": "agree"}, "rates": {"about": "By transition-state theory, at kT/h over the highest in free energy of the top and the two sides, with no tunnelling, diffusion or count of equivalent paths. Where two fragments meet, a constant is per site, and is to be multiplied by both coverages. The adsorbate's atoms vibrate harmonically on a rigid slab, with imaginary modes and those under 50 cm⁻¹ raised to that, which understates the entropy of what is loosely bound. They leave out the layer's own vibrations and the entropy of its arrangements.", "°C": [200, 300, 400], "forward": {"rev-vdW-DF2_zero_point_change_to_the_top_eV": -0.18, "rev-vdW-DF2_prefactor_over_the_top_at_300_°C_per_s": "3.0e+13", "log10_rate_constant_per_s": {"rev-vdW-DF2": [6.4, 7.7, 8.7], "r²SCAN+rVV10": [5.8, 7.2, 8.2], "optB88-vdW": [5.6, 7.1, 8.1], "RPBE": [6.5, 7.8, 8.8], "range": [0.9, 0.7, 0.7], "range_without_RPBE": [0.8, 0.6, 0.6]}}, "backward": {"rev-vdW-DF2_zero_point_change_to_the_top_eV": -0.1, "rev-vdW-DF2_prefactor_over_the_top_at_300_°C_per_s": "2.4e+13", "log10_rate_constant_per_s": {"rev-vdW-DF2": [-6.6, -3.0, -0.5], "r²SCAN+rVV10": [-6.3, -2.8, -0.3], "optB88-vdW": [-7.5, -3.7, -1.1], "RPBE": [-7.3, -3.6, -1.0], "range": [1.2, 0.9, 0.8], "range_without_RPBE": [1.2, 0.9, 0.8]}}, "from_the_gas": {"about": "Of an ideal gas that is trapped at every collision, and then either leaves or takes this step, on 15 sites a nm².", "collisions_per_site_and_s_at_10_Pa": [4500.0, 4100.0, 3700.0], "log10_chance_per_collision": {"rev-vdW-DF2": [0.0, 0.0, 0.0], "r²SCAN+rVV10": [0.0, 0.0, 0.0], "optB88-vdW": [0.0, 0.0, 0.0], "RPBE": [-14.4, -13.9, -13.5], "range": [14.4, 13.9, 13.5], "range_without_RPBE": [0.0, 0.0, 0.0]}}}, "in_rev-vdW-DF2": {"apart": {"Mo((CH3)3CN)2(N(CH3)2)2*": "Mo to 7 B; N to 1 B (×3)", "Mo((CH3)3CN)2(CH3NCH2)(N(CH3)2)*": "Mo to 7 B; C to 1 B; N to 1 B (×3)", "H*": "H to 1 B"}, "along_the_path": {"before": {"eV_against_the_top_on_the_structures_mesh": -0.81, "parting_C35–H38_Å": 1.1, "bonded": "Mo to 7 B; N to 1 B (×3)"}, "top": {"eV_against_the_top_on_the_structures_mesh": 0.0, "parting_C35–H38_Å": 1.56, "bonded": "Mo to 7 B; N to 1 B (×3); H to 1 B"}, "after": {"eV_against_the_top_on_the_structures_mesh": -1.4, "parting_C35–H38_Å": 2.55, "bonded": "Mo to 7 B; N to 1 B (×3); C to 1 B; H to 1 B"}}, "at_the_top": {"bonds_to_the_slab_Å": {"Mo1–B(l)": [2.35, 2.37, 2.48, 2.51, 2.53, 2.57, 2.73], "N29–B(l)": [1.5], "N34–B(l)": [1.54], "H38–B(l)": [1.3], "N43–B(l)": [1.58]}, "own_bonds_Å": {"C2–C6": 1.54, "C6–C7": 1.54, "C6–C11": 1.54, "Mo1–N15": 1.75, "C6–N15": 1.45, "C16–C20": 1.55, "C20–C21": 1.53, "C20–C25": 1.55, "Mo1–N29": 2.06, "C20–N29": 1.48, "C30–N34": 1.47, "N34–C35": 1.35, "Mo1–N43": 2.15, "C39–N43": 1.48, "N43–C44": 1.47}, "bader_charge_e": -0.9, "bader_charges_e": {"Mo1": 1.79, "C2": 0.03, "C6": 0.38, "C7": 0.03, "C11": 0.03, "N15": -0.99, "C16": 0.02, "C20": 0.35, "C21": 0.03, "C25": 0.02, "N29": -1.39, "C30": 0.3, "N34": -1.38, "C35": 0.42, "C39": 0.29, "N43": -1.26, "C44": 0.3}, "work_function_eV": {"the_layer_alone": 5.47, "with_it": 3.86}, "wavenumbers_cm-1": "776i 34 54 66 70 76 91 115 119 142 152 175 178 192 205 213 214 219 226 235 245 249 259 262 263 271 280 286 307 313 329 332 344 348 359 364 369 377 407 421 494 504 509 520 530 541 563 567 694 773 785 792 806 885 893 899 904 911 925 928 952 956 999 1003 1004 1005 1007 1015 1069 1076 1095 1120 1127 1135 1159 1171 1181 1188 1194 1211 1218 1227 1274 1334 1338 1339 1343 1368 1371 1381 1394 1405 1412 1415 1419 1421 1423 1424 1425 1428 1430 1433 1435 1437 1440 1444 1449 1454 1455 1462 1467 1886 2916 2924 2928 2944 2945 2947 2948 2953 2953 2976 2988 2989 3005 3006 3011 3013 3014 3016 3019 3022 3028 3040 3042 3042 3047 3052 3078 3086 3105", "structure_Å": "Mo1 0.00 0.00 3.24; C2 -0.77 -2.18 6.53; H3 -1.38 -2.59 7.35; H4 -0.02 -1.49 6.95; H5 -0.25 -3.02 6.05; C6 -1.69 -1.45 5.53; C7 -2.57 -2.46 4.78; H8 -3.14 -3.07 5.50; H9 -3.27 -1.96 4.11; H10 -1.95 -3.14 4.17; C11 -2.57 -0.45 6.30; H12 -3.21 -1.00 7.01; H13 -3.21 0.11 5.62; H14 -1.95 0.26 6.87; N15 -0.90 -0.72 4.56; C16 0.87 3.84 5.07; H17 1.29 4.38 5.93; H18 -0.22 3.86 5.16; H19 1.17 4.38 4.16; C20 1.42 2.39 5.06; C21 0.90 1.64 6.29; H22 -0.20 1.60 6.28; H23 1.21 2.16 7.21; H24 1.28 0.61 6.32; C25 2.96 2.50 5.13; H26 3.25 3.11 6.00; H27 3.37 2.98 4.23; H28 3.44 1.51 5.24; N29 1.03 1.69 3.82; C30 -2.03 2.60 3.71; H31 -2.86 3.33 3.65; H32 -1.91 2.26 4.76; H33 -1.11 3.10 3.39; N34 -2.31 1.44 2.86; C35 -3.53 0.91 3.07; H36 -4.06 1.20 3.99; H37 -3.74 -0.10 2.71; H38 -4.39 1.98 2.35; C39 1.43 -2.71 3.76; H40 0.49 -3.08 3.33; H41 1.39 -2.76 4.86; H42 2.26 -3.35 3.40; N43 1.69 -1.32 3.35; C44 2.88 -0.83 4.08; H45 3.20 0.13 3.68; H46 2.64 -0.74 5.15; H47 3.71 -1.55 3.95; B(l) 1.56 -1.05 1.80; B(l) -0.06 -1.64 1.35; B(l) 0.10 1.62 1.36; B(l) 1.41 2.21 2.47; B(l) -1.47 0.94 1.67; B(l) 1.57 0.78 1.37; B(l) -1.54 -0.83 1.42; B(l) -4.67 1.49 1.17"}}, "notes": ["Some of the clean face's values are from a cell of another width."], "doubts": ["Some of these results are doubtful; see the notes after them."], "notes_on_the_results": {"doubts": ["Mo((CH3)3CN)2(CH3NCH2)(N(CH3)2)* is 1.04 eV higher in rev-vdW-DF2 in the lowest pose found with no bond past the usual limit."]}, "run_times": ["a search for a fragment's layers with the learned potential PET-MAD (142 atoms): 2,885 s on 16 vCPUs (AMD EPYC).", "anneals by molecular dynamics, and relaxations with a learned potential, and not DFT (142 atoms): 61 s on one shared H100.", "relaxations with a learned potential, and not DFT (142 atoms): 2 s on one shared H100.", "rev-vdW-DF2 relaxation of a slab in our DFT code, 5 runs (142 atoms): 202 to 473 s each on 16 vCPUs (AMD EPYC).", "rev-vdW-DF2 single point on a slab in our DFT code, with a search for lower electronic states, 2 runs (142 atoms): 94 to 507 s each on 16 vCPUs (AMD EPYC).", "a search for a fragment's poses with the learned potential PET-MAD (189 atoms): 2,707 s on 16 vCPUs (AMD EPYC).", "a search for a step's saddles with the learned potential PET-MAD, 2 runs (189 atoms): 2,327 to 5,337 s each on 16 vCPUs (AMD EPYC, Intel Xeon).", "rev-vdW-DF2 search for a saddle and its ends in our DFT code, with the learned potential PET-MAD choosing the steps, 2 runs (189 atoms): 2,555 to 5,022 s each on 16 vCPUs (AMD EPYC, Intel Xeon).", "a run of our DFT code that needed more memory, 2 runs (142 to 189 atoms): 271 to 338 s each on 16 vCPUs (AMD EPYC, Intel Xeon).", "rev-vdW-DF2 single point on a slab in our DFT code, with a search for lower electronic states, 2 runs (142 to 189 atoms): 409 to 565 s each on 32 vCPUs (AMD EPYC, Intel Xeon).", "r²SCAN+rVV10 single point on a slab in our DFT code, with a search for lower electronic states, 2 runs (142 to 189 atoms): 440 to 934 s each on 16 vCPUs (AMD EPYC, Intel Xeon).", "optB88-vdW single point on a slab in our DFT code, with a search for lower electronic states, 2 runs (142 to 189 atoms): 183 to 351 s each on 16 vCPUs (AMD EPYC, Intel Xeon).", "RPBE single point on a slab in our DFT code, with a search for lower electronic states, 2 runs (142 to 189 atoms): 185 to 192 s each on 16 vCPUs (AMD EPYC).", "rev-vdW-DF2 force constants of an adsorbate by finite differences in our DFT code, 8 runs (189 atoms): 1,865 to 9,086 s each on 16 vCPUs (AMD EPYC, Intel Xeon)."]}